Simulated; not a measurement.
{"formula": "Y5Sc4", "space_group": "I4/mmm", "property": "Bader charges", "method": {"name": "r²SCAN, with Bader's analysis of the density", "program": "our DFT code", "known_error": "In our tests on over 100 crystals, our DFT code's and VASP's mean charges of an element differed by 0.01 e in the median, and by about 0.3 e at most, in perchlorates, where our DFT code's match a calculation with all the electrons."}, "notes": ["A Bader charge is not an oxidation state: in a salt it's usually smaller, and in an alloy it also counts how the atoms share the space.", "Our own script averages the atoms' charges, and gives any maximum of the density on a bond between two like atoms of a non-metal or metalloid to those atoms.", "Electrons between the atoms, as in an electride, count as an atom's unless the density has a maximum there.", "The remaining notes are on the crystal's structure and ground state.", "r²SCAN can give a metal moments that are too large, or that the real one lacks, and can choose the wrong order."], "caution": "Some of these results are doubtful; see the notes after them.", "structure": {"cell": {"a": 10.417, "c": 4.931}, "sites": [["Y", "2a", 0, 0, 0], ["Y", "8h", 0.3294, 0.3294, 0], ["Sc", "8i", 0.3471, 0, 0]], "relaxed_in": "r²SCAN", "starting_structure": "a calculated one from the Alexandria database"}, "values": {"mean_charges_e": {"Y": null, "Sc": 0.1}, "mean_basin_volumes_Å3": {"Y": 30.1, "Sc": 26.1}, "electrons_outside_the_atoms_per_formula_unit": null}, "ground_state": {"method": "r²SCAN", "program": "our DFT code", "energy_above_hull_meV_per_atom": 95, "magnetic_order": "ferrimagnetic", "kind_of_order_is_decided_in_this_method": false}, "notes_on_the_results": {"notes": ["The density has maxima away from the nuclei, whose 1.42 electrons per formula unit belong to no atom.", "Some are so faint that a small change of the density could remove them. Y has +0.21 e with them and about +0.10 without, so its charge is not settled.", "The basins leave out 5% of the cell, where the density is under 0.001 electrons per bohr³ or belongs to no atom.", "The remaining notes are on the crystal's structure and ground state.", "Another structure of this formula, one from Alexandria in space group P6_3/mcm, lies 16 meV per atom below the crystal.", "The magnetic order is undecided, since the lowest states are too close to rank with confidence."]}, "run_times": {"this_property": ["Our DFT code, r²SCAN single point with Bader charges (9 atoms, 320 k-points, spin-polarised): 1.8 min on 4 vCPUs (AMD EPYC)."]}}